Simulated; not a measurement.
{"formula": "GeTa(PO4)3", "space_group": "R3c", "property": "lattice thermal conductivity", "of": {"temperature_K": 300}, "method": {"name": "harmonic phonons by finite displacements in r²SCAN", "program": "Our DFT code for the forces and phonopy 4.13 for the interpolation, with our own scripts for the force constants and sums", "known_error": "In our tests of r²SCAN, 11 of 136 crystals with a measured structure had an imaginary mode, and in 7 crystals whose lowest mode was at 20i to 73i cm⁻¹, VASP's lay within 9 cm⁻¹ of it."}, "notes": ["The values leave out spin–orbit coupling.", "The remaining notes are on the crystal's structure and ground state.", "In a wide-gap oxide of Ti, V, Nb, Ta, Mo or W, the gap in r²SCAN is typically 0 to 15% below the measured edge of absorption, by our tests.", "With spin–orbit coupling a gap in r²SCAN is usually too narrow, so it needn't be nearer the real one than the gap without."], "caution": "Some of these results are doubtful; see the notes after them.", "values": {"conductivity_W_per_m_K": null}, "structure": {"cell": {"a": 8.468, "c": 21.716}, "sites": [["Ge", "6a", 0, 0, -0.0006], ["Ta", "6a", 0, 0, 0.2163], ["P", "18b", 0.0222, 0.2925, 0.104], ["O", "18b", 0.0166, 0.2038, 0.7625], ["O", "18b", 0.0516, 0.2049, 0.0472], ["O", "18b", 0.1608, 0.4727, 0.8279], ["O", "18b", 0.1923, 0.4747, 0.1133]], "relaxed_in": "r²SCAN", "starting_structure": "a calculated one from the Materials Project"}, "ground_state": {"method": "r²SCAN", "program": "our DFT code", "energy_above_hull_meV_per_atom": 0, "magnetic_order": "none"}, "notes_on_the_results": {"notes": ["No conductivity was calculated, since the Boltzmann equation needs every phonon to be real.", "There are imaginary modes at 2 of the 4 wavevectors that were calculated. The lowest calculated mode is 43i cm⁻¹ at Γ. It has 96% of its kinetic energy on O, and moves the atoms mostly perpendicular to c. O moves furthest. So the crystal would distort at 0 K, unless zero-point motion prevents it. Heat can make such a structure stable, which harmonic phonons can't show."]}, "run_times": {"this_property": ["Our DFT code, r²SCAN single point (34 atoms, 32 k-points): 23 s on 4 vCPUs (AMD EPYC).", "Our DFT code, r²SCAN single point, 153 runs: from 9 s (34 atoms, 32 k-points) to 45 s (68 atoms, 16 k-points) on 16 vCPUs, summing to 54 min.", "Our DFT code, r²SCAN DFPT permittivity and Born charges with their ground state (34 atoms, 3×3×3 k-mesh, further k-points of its own for the field's response): 19 s on 16 vCPUs (AMD EPYC).", "phonopy, phonon spectrum and thermal properties from given force constants (34 atoms): 10 s on 4 vCPUs (AMD EPYC).", "phonopy, phonon density of states from given force constants (34 atoms): 4 s on 4 vCPUs (AMD EPYC).", "Together these used 14 vCPU-hours."]}}